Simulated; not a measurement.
{"formula": "Fe4Co", "space_group": "C2/m", "property": "Bader charges", "method": {"name": "r²SCAN, with Bader's analysis of the density", "program": "our DFT code", "known_error": "In our tests on over 100 crystals, our DFT code's and VASP's mean charges of an element differed by 0.01 e in the median, and by about 0.3 e at most, in perchlorates, where our DFT code's match a calculation with all the electrons."}, "notes": ["A Bader charge is not an oxidation state: in a salt it's usually smaller, and in an alloy it also counts how the atoms share the space.", "Our own script averages the atoms' charges, and gives any maximum of the density on a bond between two like atoms of a non-metal or metalloid to those atoms.", "Electrons between the atoms, as in an electride, count as an atom's unless the density has a maximum there.", "The remaining notes are on the crystal's structure and ground state.", "r²SCAN puts the magnetic metals Cr, Fe and Co too low in energy beside many of their compounds, so one that has been made can seem unstable, most of all where that element is among its competing phases.", "r²SCAN can give a metal moments that are too large, or that the real one lacks, and can choose the wrong order."], "caution": "The crystal's structure or ground state is in some doubt; see the notes after the results.", "values": {"mean_charges_e": {"Fe": 0.05, "Co": -0.2}, "mean_basin_volumes_Å3": {"Fe": 11.4, "Co": 11.8}}, "structure": {"cell": {"a": 11.688, "b": 4.023, "c": 2.474, "beta": 97.94}, "sites": [["Fe", "4i", 0.1997, 0, 0.8061], ["Fe", "4i", 0.401, 0, 0.6117], ["Co", "2a", 0, 0, 0]], "relaxed_in": "r²SCAN", "starting_structure": "a calculated one from the Alexandria database"}, "ground_state": {"method": "r²SCAN", "program": "our DFT code", "energy_above_hull_meV_per_atom": 26, "magnetic_order": "ferromagnetic"}, "notes_on_the_results": {"notes": ["The remaining notes are on the crystal's structure and ground state.", "The crystal lies 26 meV per atom above another structure of this formula, one from Alexandria in space group I4/mmm."]}, "run_times": {"this_property": ["Our DFT code, r²SCAN single point with Bader charges (5 atoms, 1,600 k-points, spin-polarised): 39 s on 16 vCPUs (AMD EPYC)."]}}